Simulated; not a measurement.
{"material": "amorphous As₁₄Se₈₆", "family": "selector and phase-change alloys", "design": {"base": "Se", "second": "As", "second_percent": 14, "third": null, "third_percent": 0, "fourth": null, "fourth_percent": 0}, "nominal_atomic_percent": {"As": 14.0, "Se": 86.0}, "method": "One cell of this glass, which learned potentials quenched from the melt and DFT then relaxed. One cell's values scatter about the glass's. The melts were cooled under a load, which was chosen to bring six trial glasses near their measured densities. So fast a quench leaves more disorder than a real glass has, and the composition may really crystallise or unmix. VASP then calculated the cells in r²SCAN+rVV10 at one k-point, without spin. A cell counts as relaxed if no force is over 0.15 eV/Å. A learned potential proposes how the ions follow a strain or a field, and directions in which it slides are pinned. That can leave one cell's modulus a fifth too high. The moduli are Voigt's averages, an upper bound. Neighbours are counted within 0.4 Å of the sum of their covalent radii but not across four-membered rings, and their means are over the atoms. The mean bond length averages each kind of bond's median. The formation energy is from the elements' crystals and molecules, whose runs had their own cutoff and k-meshes, with no correction. The electrons' responses are plain r²SCAN's. The spectrum is of independent electrons on a finer mesh, with the empty bands raised by HSE06's shift. Tauc's line is fitted where α is 100,000 to 400,000 per cm. The index is at 1550 nm, from that spectrum alone. The index leaves out the defects' absorption, below the Tauc gap or under 0.25 eV in r²SCAN. A nearly gapless cell's index can be a fifth from the others'.", "check_against_measurements": {"summary": "Against measurements on chalcogenide films and glasses, this method's mean error, and its root-mean-square error in a change, were: density 3% low and 4% (32 cases, and 1 with no value); Young's modulus 14% low and 20% (32 cases); index 7% high and 11% (18 cases); dielectric constant κ 4% high and 24% (8 cases, and 2 with no value); Tauc gap 22% low and 29% (27 cases). Over amorphous materials of all sorts, they were 1% high and 2% for 50 bond lengths, and 1% high and 13% for 53 coordination numbers. Between like materials the Tauc gap did no better than predicting no change. There were too few cases to judge dielectric constant κ. No formation energy or thermal conductivity was compared.", "properties": {"density": {"bar": "met", "least_change_taken_as_resolved": "10%"}, "Young's modulus": {"bar": "missed, with an error in a change of 20%, against a bar of 13% and 44% for predicting no change", "least_change_taken_as_resolved": "22%"}, "refractive index": {"bar": "missed, with an error in a change of 11%, against a bar of 3.5% and 22% for predicting no change", "least_change_taken_as_resolved": "13%"}, "mean bond length": {"bar": "missed, with an error in a change of 2.7% among films, against a bar of 2% and 22% for predicting no change", "least_change_taken_as_resolved": "4%"}, "mean coordination number": {"bar": "missed, with an error in a change of 13% (15% among films), against a bar of 10% and 69% for predicting no change", "least_change_taken_as_resolved": "17%"}}, "failed": {"Tauc gap, between like materials": "an error in a change of 29%, against a bar of 9% and 24% for predicting no change"}}, "atoms_in_the_cell": {"As": 14, "Se": 86}, "density_g_per_cm3": 4.271, "youngs_modulus_gpa": 11.678, "mean_coordination": 2.14, "mean_bond_length_angstrom": 2.382, "formation_energy_ev_per_atom": 0.051, "refractive_index": 2.737, "tauc_gap_ev": 1.412, "bulk_modulus_gpa": 9.86, "shear_modulus_gpa": 4.483, "hse06_gap_between_levels_at_gamma_ev": 1.58, "failures": ["It gave no response to a field. The electrons didn't reach self-consistency."], "structure_from_the_learned_potential": {"cubic_cell_side_angstrom": 14.453, "positions_angstrom": {"As": [[2.9, 5.225, 3.415], [0.041, 6.191, 1.776], [0.582, 11.433, 13.582], [7.171, 11.097, 12.882], [2.41, 9.903, 10.727], [6.152, 8.046, 1.063], [14.219, 0.888, 14.277], [2.178, 3.424, 9.116], [4.981, 1.539, 6.335], [8.006, 4.84, 0.66], [6.876, 2.938, 3.457], [0.015, 3.095, 11.589], [10.499, 10.258, 11.181], [11.978, 5.397, 10.912]], "Se": [[8.62, 13.577, 0.745], [4.383, 6.933, 13.027], [11.293, 3.076, 11.268], [9.763, 12.956, 2.644], [6.169, 0.776, 12.833], [11.35, 7.061, 4.379], [12.04, 4.789, 4.036], [8.155, 7.193, 0.048], [5.852, 4.868, 1.678], [9.347, 6.769, 5.581], [2.989, 5.466, 14.187], [13.256, 8.237, 2.011], [9.318, 10.074, 13.259], [7.523, 14.134, 8.617], [6.454, 10.461, 0.694], [10.354, 6.511, 12.285], [8.627, 2.748, 6.305], [5.321, 10.129, 8.414], [5.828, 9.492, 11.604], [8.692, 11.149, 9.907], [14.321, 0.711, 11.887], [6.505, 13.991, 1.746], [9.179, 13.592, 10.209], [13.752, 9.693, 6.105], [2.397, 12.119, 9.756], [0.158, 0.222, 4.145], [7.73, 6.213, 3.952], [6.833, 8.28, 8.227], [4.868, 0.839, 10.88], [0.803, 6.321, 13.891], [1.613, 9.879, 0.638], [4.185, 6.517, 10.682], [11.766, 1.26, 6.161], [9.003, 10.678, 2.931], [3.547, 11.824, 2.901], [2.815, 7.573, 6.463], [11.298, 1.366, 2.979], [3.832, 10.82, 12.398], [11.586, 12.14, 7.445], [8.087, 2.084, 12.41], [13.223, 8.946, 8.235], [5.587, 13.406, 9.664], [6.286, 1.855, 1.381], [14.022, 4.405, 5.247], [10.039, 2.614, 9.308], [1.748, 7.276, 3.063], [12.68, 13.859, 3.202], [12.889, 11.135, 0.208], [4.644, 2.811, 4.319], [5.035, 10.39, 6.101], [2.536, 1.076, 8.726], [10.722, 10.254, 4.43], [11.847, 7.948, 13.376], [6.759, 8.322, 3.419], [10.671, 5.953, 8.97], [7.44, 4.302, 12.792], [3.127, 14.39, 0.315], [6.161, 12.317, 5.431], [7.151, 4.472, 7.066], [8.017, 8.437, 10.208], [1.093, 3.597, 3.663], [14.193, 3.265, 9.213], [1.351, 11.076, 2.635], [2.495, 1.672, 6.451], [11.176, 7.555, 1.21], [7.568, 1.026, 5.054], [10.791, 14.294, 7.92], [11.177, 3.973, 7.77], [13.005, 2.97, 0.164], [1.778, 6.924, 8.476], [5.018, 4.375, 10.175], [0.742, 12.342, 8.1], [3.496, 14.137, 2.715], [13.912, 6.7, 8.211], [13.98, 0.626, 6.439], [3.814, 5.619, 5.626], [11.015, 1.832, 0.712], [11.74, 12.903, 13.664], [4.258, 13.763, 5.711], [7.23, 4.577, 9.416], [1.338, 10.862, 6.384], [0.292, 9.761, 11.883], [2.433, 3.314, 11.495], [1.899, 1.912, 0.368], [9.896, 10.74, 6.612], [11.79, 12.343, 11.401]]}}, "structure_relaxed_by_dft": {"cubic_cell_side_angstrom": 14.499, "positions_angstrom": {"As": [[2.847, 4.937, 3.309], [0.095, 6.185, 1.542], [0.305, 11.479, 13.882], [7.324, 11.174, 12.948], [2.386, 9.991, 11.142], [6.202, 8.295, 1.027], [14.038, 0.977, 14.387], [2.059, 3.383, 8.814], [5.798, 1.431, 6.491], [7.811, 4.821, 0.706], [6.564, 3.134, 3.352], [14.488, 2.81, 11.425], [10.597, 10.251, 11.143], [11.992, 5.173, 11.136]], "Se": [[8.363, 13.742, 0.916], [4.437, 6.757, 12.96], [11.347, 2.804, 11.056], [9.48, 13.23, 2.865], [6.09, 0.76, 12.827], [11.496, 7.44, 4.26], [11.956, 5.097, 4.133], [8.202, 7.177, 0.334], [5.702, 4.974, 1.894], [9.484, 7.507, 5.505], [3.058, 5.153, 13.986], [13.509, 8.358, 1.63], [9.36, 9.898, 13.162], [7.395, 13.889, 8.467], [6.971, 10.576, 0.828], [10.25, 6.213, 12.415], [8.887, 2.981, 6.086], [5.24, 9.808, 8.239], [5.849, 9.537, 11.909], [8.695, 10.896, 9.811], [14.326, 0.488, 12.052], [6.166, 14.11, 1.826], [9.212, 13.687, 10.06], [14.124, 9.887, 6.645], [2.274, 12.327, 10.578], [0.06, 14.402, 3.671], [7.736, 6.664, 4.154], [7.045, 8.234, 7.925], [4.833, 0.636, 10.85], [0.824, 5.796, 13.685], [1.609, 10.059, 0.859], [4.309, 6.453, 10.613], [12.207, 1.287, 6.186], [9.625, 10.795, 3.01], [3.448, 12.05, 3.119], [2.462, 7.76, 5.815], [11.321, 1.665, 3.031], [3.922, 10.558, 12.93], [11.764, 12.076, 7.897], [7.897, 2.23, 12.449], [13.591, 8.837, 8.629], [5.608, 13.189, 9.769], [5.862, 1.906, 1.405], [13.981, 4.738, 5.274], [10.105, 2.714, 9.048], [2.061, 7.077, 2.531], [12.363, 14.003, 3.068], [12.597, 11.03, 0.269], [4.624, 2.81, 4.749], [4.889, 10.398, 6.023], [2.905, 1.212, 8.008], [11.364, 10.778, 4.521], [11.802, 7.742, 13.295], [6.427, 8.487, 3.487], [10.923, 6.011, 9.129], [7.017, 4.353, 12.948], [2.827, 0.006, 0.32], [6.263, 12.192, 5.358], [7.409, 4.551, 6.986], [8.166, 8.45, 9.936], [0.748, 3.677, 3.608], [14.239, 2.703, 9.047], [1.378, 10.989, 2.992], [1.771, 1.582, 6.013], [11.35, 7.55, 1.165], [7.748, 1.036, 5.12], [10.831, 14.201, 8.3], [11.369, 4.207, 7.725], [12.79, 3.07, 14.462], [2.406, 7.579, 8.136], [5.08, 4.29, 9.996], [0.542, 12.556, 9.016], [3.235, 14.344, 2.69], [0.259, 6.758, 8.596], [14.162, 0.183, 6.132], [3.667, 5.731, 5.423], [10.823, 2.043, 0.761], [11.547, 12.91, 13.78], [4.662, 13.886, 5.822], [7.359, 4.151, 9.363], [1.398, 11.419, 7.138], [0.341, 9.627, 12.332], [2.397, 3.197, 11.155], [1.685, 2.036, 0.349], [10.26, 10.77, 6.666], [11.717, 12.456, 11.499]]}}, "run_times": ["melt and quench on a learned NEP in LAMMPS, and an anneal on PET-MAD-S 1.6, 6 runs (100 atoms): 725 to 1,108 s each on 4 vCPUs (AMD EPYC, Intel Xeon).", "r²SCAN+rVV10 relaxation in VASP, 6 runs (100 atoms): 564 to 3,057 s each on 16 vCPUs (AMD EPYC, Intel Xeon).", "r²SCAN response to a field in VASP, 3 runs (100 atoms): 1,364 to 3,310 s each on 16 vCPUs (AMD EPYC, Intel Xeon).", "r²SCAN+rVV10 force constants in VASP, 3 runs (100 atoms): 422 to 781 s each on 16 vCPUs (AMD EPYC, Intel Xeon).", "r²SCAN+rVV10 elastic constants in VASP, 5 runs (100 atoms): 684 to 1,525 s each on 16 vCPUs (AMD EPYC, Intel Xeon).", "HSE06 levels in VASP, 4 runs (100 atoms): 198 to 472 s each on 16 vCPUs (AMD EPYC, Intel Xeon).", "r²SCAN optical spectrum in VASP, 4 runs (100 atoms): 577 to 844 s each on 16 vCPUs (AMD EPYC, Intel Xeon).", "r²SCAN response to a field in VASP, with no result: 3,125 s on 16 vCPUs (Intel Xeon).", "r²SCAN+rVV10 elastic constants in VASP, with no result: 1,231 s on 16 vCPUs (AMD EPYC)."]}